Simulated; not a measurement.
{"material": "amorphous SiO₂/largely crystalline HfO₂ with an oxide layer of 75% Yb and 25% Mg", "family": "dipole layers between amorphous silica and largely crystalline hafnia", "design": {"dopant": "Mg", "codopant": "Yb", "share": 75}, "added_cations_1e14_per_cm2": {"Mg": 1.81, "Yb": 5.44}, "method": "Learned potentials made this structure. NEP89 quenched the two films, and PET-MAD relaxed them, and then, with every mass set to 25 u, melted the middle of the stack at 5000 K, held it at 3200 K for 4.5 ps, cooled it to 1400 K in 9 ps and then to 100 K, and relaxed it. r²SCAN in VASP at 420 eV (PAW, Γ point, dipole correction) then relaxed it for up to 12 steps, towards 0.12 eV/Å. Atoms tagged 0 stayed where the potentials put them, and those tagged 2 moved as one body. A threshold shift is the vacuum step of a blank, which is the same stack with a layer of HfO₂, less this stack's. The learned potential is poor for open 4f shells, so it melted Lu in place of Yb, and only the DFT relaxation tells the two apart. There Yb is trivalent, with its 4f electrons held in the core, so their levels are left out of the gap. Our DFT code has no PAW file of Eu, Gd or Yb with 4f in the core, so VASP calculated these cells. The undoped ones are our DFT code's.", "check_against_measurements": "This method missed its check: for six elements, differences between mean shifts were 0.32 V off, where 0.25 was allowed and predicting no change gives 0.44. That supports a large change's direction, and not its size. The other quantities are unchecked. No measured shift was compared for Yb.", "limits": "There is no silicon channel, gate metal or fixed charge, and the layer was put at the interface by hand. The potentials have no explicit long-range electrostatics. PET-MAD's energies favour large dipoles more than r²SCAN's do, so it probably exaggerates differences between layers. The slab's free faces can set its gap. The melt's height is fixed by an assumed volume for each oxide, which the added thickness mostly repeats.", "note": "This is one small glass. Its step scatters from glass to glass by 0.6 to 1.2 V, depending on the layer, so only the mean of many is a prediction. A state's shares are of its weight inside VASP's PAW spheres, and another division would give other shares.", "zero_of_the_shifts": "The blank only adds HfO₂ to HfO₂, which should shift nothing, yet its vacuum step lies 0.26 ± 0.05 V from that of the stack with no layer, for an unknown cause. So the zero of these shifts is unsure by about that much, and those from the blank were mostly more negative than the measured ones.", "threshold_shift_of_all_cells_V": {"mean": -0.277, "standard_error": 0.067, "cells": 126, "mean_from_the_stack_with_no_layer": -0.003}, "r2SCAN": {"vacuum_step_hafnia_less_silica_eV": -1.081, "slab_gap_eV": 4.42, "highest_filled_state_shares": {"Si": 0.0, "O": 0.94, "Hf": 0.06, "Yb": 0.0, "Mg": 0.0}, "lowest_empty_state_shares": {"Si": 0.1, "O": 0.34, "Hf": 0.12, "Yb": 0.42, "Mg": 0.02}, "threshold_shift_V": -0.312, "largest_force_left_eV_per_angstrom": 0.889, "dopants": {"Mg": {"effective_coordination_number": 4.64, "oxygen_bond_angstrom": 2.036, "share_of_its_oxygens_on_Si": 0.3, "share_of_its_oxygens_on_Hf": 0.8}, "Yb": {"effective_coordination_number": 5.13, "oxygen_bond_angstrom": 2.203, "share_of_its_oxygens_on_Si": 0.56, "share_of_its_oxygens_on_Hf": 0.52}}, "Si_O_Si_bridges": 41, "oxygens_on_one_Si": 14, "O_O_bonds": 0}, "structure_from_the_learned_potentials": {"cell_angstrom": [10.5, 10.5, 29.0], "elements": "Si O O O O O O O O O Si Si O Si O O O O O Si O O Si Si Si O O Si O O O O O Si Si Si Si O O O Si O Si O O Si O Si O O O O O O O Si Si O O Si O Si Si O O Si O O O O O Si Hf Hf O Hf Hf O O O Hf O Hf O O O O O O O O O O O Hf Hf O O O O O O O O O O O Hf O O O Hf O Hf Hf O Hf O O Hf O Hf Hf O O Hf O O Hf O O Hf Hf O Hf O O O Hf O Hf O O Hf Yb O O Yb O O O Yb Yb Mg O O O O Yb Yb O O Mg", "tags": "0100100000001111101000011001101000111101010101101010101100100110000111101112121222122222222111221122211212211212121112121222111221112121111212211111111111111111111", "positions_angstrom": [[1.001, 0.464, 6.379], [0.478, 9.238, 10.384], [0.733, 9.462, 5.752], [10.414, 1.648, 6.037], [5.185, 8.619, 12.129], [9.079, 9.995, 8.716], [3.467, 5.588, 7.591], [7.79, 6.24, 5.391], [2.524, 7.428, 5.766], [0.857, 7.606, 7.704], [3.625, 1.691, 6.842], [9.263, 5.832, 5.973], [5.966, 5.607, 14.225], [3.986, 9.582, 11.62], [6.827, 0.661, 16.281], [4.743, 3.086, 12.518], [6.927, 6.909, 12.287], [1.061, 4.887, 7.94], [8.746, 0.416, 14.006], [0.24, 6.236, 8.333], [2.949, 3.075, 7.329], [9.174, 3.035, 8.07], [0.988, 7.881, 6.101], [6.872, 6.914, 13.99], [3.969, 2.0, 11.673], [4.939, 6.402, 5.442], [7.831, 2.153, 6.013], [0.755, 2.181, 11.32], [0.272, 6.318, 9.909], [4.55, 7.909, 7.523], [4.784, 1.838, 10.262], [6.599, 3.22, 8.07], [0.977, 0.293, 7.984], [2.572, 4.368, 8.203], [8.899, 3.987, 11.14], [0.079, 10.38, 9.295], [0.974, 8.687, 11.867], [7.411, 9.041, 10.591], [10.41, 6.859, 5.381], [4.02, 0.51, 12.396], [3.802, 6.824, 6.558], [8.214, 4.816, 9.857], [9.294, 2.764, 6.447], [8.128, 2.608, 10.523], [5.089, 1.95, 6.175], [6.352, 7.978, 11.19], [2.778, 4.456, 9.81], [7.906, 3.385, 9.047], [2.363, 2.289, 11.436], [3.947, 0.714, 8.076], [0.189, 1.771, 12.761], [9.305, 6.053, 7.598], [0.194, 1.25, 10.157], [6.349, 5.993, 7.553], [0.693, 7.198, 12.315], [2.625, 5.147, 14.349], [7.565, 9.588, 9.046], [6.233, 4.165, 5.616], [0.479, 9.694, 13.067], [6.339, 5.727, 5.946], [6.504, 0.295, 8.821], [4.96, 0.564, 9.286], [10.31, 0.505, 13.717], [2.498, 0.951, 5.931], [7.126, 8.416, 8.027], [6.422, 2.822, 6.483], [9.533, 4.225, 5.721], [8.372, 6.759, 14.643], [5.751, 7.134, 9.908], [8.71, 4.611, 12.583], [4.387, 9.768, 10.064], [5.906, 7.376, 8.258], [1.755, 2.753, 19.464], [8.817, 2.716, 19.505], [0.006, 1.5, 19.835], [8.764, 6.886, 23.19], [5.355, 8.181, 19.008], [1.76, 8.14, 21.606], [2.09, 6.443, 18.225], [1.763, 0.166, 21.801], [3.513, 9.553, 22.09], [5.262, 8.141, 21.608], [6.856, 5.284, 18.42], [0.016, 5.736, 23.614], [3.512, 2.93, 23.561], [8.763, 5.414, 21.804], [0.013, 8.176, 23.563], [5.261, 2.89, 21.605], [7.009, 2.928, 23.56], [7.012, 8.179, 23.566], [3.514, 0.49, 23.614], [6.581, 8.63, 17.415], [5.394, 3.751, 17.886], [0.389, 1.002, 15.205], [3.513, 4.301, 22.09], [0.013, 9.551, 22.092], [1.589, 3.796, 17.67], [3.333, 5.509, 12.904], [0.013, 2.928, 23.559], [7.012, 0.489, 23.619], [1.763, 2.891, 21.605], [7.133, 9.337, 19.912], [0.07, 4.05, 19.901], [3.514, 5.739, 23.617], [8.436, 6.543, 17.769], [8.762, 8.141, 21.608], [5.265, 0.165, 21.8], [10.495, 0.052, 18.417], [3.106, 3.841, 15.247], [5.262, 5.415, 21.801], [3.578, 0.644, 16.201], [7.012, 9.551, 22.094], [1.456, 9.109, 17.867], [1.764, 6.886, 23.188], [5.163, 2.62, 19.522], [9.043, 3.653, 15.252], [7.247, 0.067, 18.161], [8.762, 0.164, 21.805], [5.234, 10.471, 18.428], [5.263, 1.636, 23.188], [6.903, 6.83, 19.754], [8.763, 1.637, 23.19], [5.262, 6.886, 23.19], [7.011, 5.74, 23.614], [3.463, 1.488, 19.475], [3.254, 10.408, 18.062], [6.984, 4.081, 20.009], [0.013, 0.489, 23.615], [1.764, 1.638, 23.188], [8.978, 9.231, 17.834], [10.495, 9.254, 19.989], [1.589, 7.864, 19.539], [7.011, 4.302, 22.09], [1.574, 1.219, 17.867], [0.014, 4.302, 22.089], [7.03, 1.64, 19.474], [5.093, 6.346, 18.114], [6.407, 8.268, 14.727], [8.624, 7.867, 19.45], [1.766, 5.416, 21.798], [9.714, 5.195, 14.402], [3.509, 8.18, 23.56], [8.762, 2.89, 21.606], [10.406, 5.306, 17.98], [5.269, 5.029, 12.398], [3.935, 8.626, 17.165], [3.474, 3.99, 19.886], [5.337, 9.674, 15.873], [3.436, 8.923, 19.786], [1.112, 4.822, 13.76], [2.604, 8.842, 11.801], [3.54, 5.0, 17.319], [8.602, 1.698, 15.635], [2.267, 7.667, 16.617], [0.071, 3.677, 11.05], [2.896, 6.286, 15.487], [0.079, 5.962, 16.147], [8.706, 4.087, 18.05], [2.064, 2.113, 15.931], [1.495, 5.432, 11.328], [10.355, 6.735, 19.488], [8.992, 1.321, 17.797], [8.08, 7.872, 16.317]]}, "structure_after_r2SCAN": {"cell_angstrom": [10.5, 10.5, 29.0], "elements": "Si O O O O O O O O O Si Si O Si O O O O O Si O O Si Si Si O O Si O O O O O Si Si Si Si O O O Si O Si O O Si O Si O O O O O O O Si Si O O Si O Si Si O O Si O O O O O Si Hf Hf O Hf Hf O O O Hf O Hf O O O O O O O O O O O Hf Hf O O O O O O O O O O O Hf O O O Hf O Hf Hf O Hf O O Hf O Hf Hf O O Hf O O Hf O O Hf Hf O Hf O O O Hf O Hf O O Hf Yb O O Yb O O O Yb Yb Mg O O O O Yb Yb O O Mg", "tags": "0100100000001111101000011001101000111101010101101010101100100110000111101112121222122222222111221122211212211212121112121222111221112121111212211111111111111111111", "positions_angstrom": [[1.001, 0.464, 6.379], [0.474, 9.06, 10.252], [0.733, 9.462, 5.752], [10.414, 1.648, 6.037], [5.05, 8.493, 12.055], [9.079, 9.995, 8.716], [3.467, 5.588, 7.591], [7.79, 6.24, 5.391], [2.524, 7.428, 5.766], [0.857, 7.606, 7.704], [3.625, 1.691, 6.842], [9.263, 5.832, 5.973], [5.955, 5.444, 13.959], [3.891, 9.526, 11.596], [6.538, 0.605, 15.518], [4.901, 2.985, 12.534], [6.897, 6.808, 12.072], [1.061, 4.887, 7.94], [8.526, 0.905, 13.292], [0.24, 6.236, 8.333], [2.949, 3.075, 7.329], [9.174, 3.035, 8.07], [0.988, 7.881, 6.101], [6.82, 6.778, 13.744], [4.072, 1.921, 11.718], [4.939, 6.402, 5.442], [7.831, 2.153, 6.013], [0.884, 2.082, 11.435], [0.246, 6.272, 9.908], [4.55, 7.909, 7.523], [4.829, 1.781, 10.279], [6.599, 3.22, 8.07], [0.977, 0.293, 7.984], [2.572, 4.368, 8.203], [8.913, 3.86, 11.137], [0.096, 10.321, 9.295], [0.829, 8.614, 11.803], [7.327, 9.041, 10.583], [10.41, 6.859, 5.381], [4.098, 0.422, 12.421], [3.802, 6.824, 6.558], [8.237, 4.773, 9.892], [9.294, 2.764, 6.447], [8.118, 2.533, 10.478], [5.089, 1.95, 6.175], [6.267, 7.948, 11.118], [2.823, 4.409, 9.793], [7.906, 3.385, 9.047], [2.483, 2.284, 11.452], [3.947, 0.714, 8.076], [0.6, 1.655, 13.004], [9.305, 6.053, 7.598], [0.29, 1.065, 10.354], [6.349, 5.993, 7.553], [0.644, 7.128, 12.34], [2.677, 5.052, 14.037], [7.565, 9.588, 9.046], [6.233, 4.165, 5.616], [0.043, 9.607, 12.846], [6.339, 5.727, 5.946], [6.504, 0.295, 8.821], [4.954, 0.526, 9.279], [10.02, 0.46, 13.53], [2.498, 0.951, 5.931], [7.126, 8.416, 8.027], [6.422, 2.822, 6.483], [9.533, 4.225, 5.721], [8.32, 6.704, 14.346], [5.669, 7.104, 9.855], [8.654, 4.513, 12.549], [4.299, 9.747, 10.045], [5.906, 7.376, 8.258], [1.313, 2.743, 18.795], [8.383, 2.742, 18.826], [-0.434, 1.524, 19.065], [8.338, 6.876, 22.479], [4.931, 8.119, 18.428], [1.334, 8.131, 20.895], [1.911, 6.539, 17.786], [1.337, 0.156, 21.089], [3.087, 9.543, 21.378], [4.836, 8.131, 20.897], [6.483, 5.292, 17.809], [-0.41, 5.727, 22.902], [3.086, 2.92, 22.85], [8.337, 5.404, 21.093], [-0.413, 8.166, 22.851], [4.835, 2.88, 20.893], [6.583, 2.919, 22.849], [6.586, 8.169, 22.854], [3.088, 0.48, 22.903], [6.057, 8.803, 16.887], [5.064, 3.709, 17.31], [-0.312, 0.624, 15.19], [3.087, 4.292, 21.378], [-0.413, 9.541, 21.381], [1.135, 3.902, 17.099], [3.405, 5.386, 12.592], [-0.413, 2.918, 22.848], [6.586, 0.479, 22.908], [1.337, 2.881, 20.893], [6.648, 9.372, 19.23], [-0.396, 4.092, 19.229], [3.088, 5.729, 22.906], [8.041, 6.58, 17.15], [8.336, 8.131, 20.897], [4.839, 0.155, 21.089], [10.071, 0.119, 17.574], [2.98, 3.731, 14.942], [4.836, 5.406, 21.09], [3.007, 0.674, 15.458], [6.586, 9.542, 21.383], [1.072, 9.177, 17.17], [1.338, 6.876, 22.477], [4.746, 2.429, 18.814], [9.608, 3.619, 15.016], [6.784, 0.16, 17.517], [8.336, 0.155, 21.094], [4.813, 11.106, 17.625], [4.837, 1.627, 22.477], [6.544, 6.851, 19.128], [8.337, 1.627, 22.478], [4.836, 6.877, 22.479], [6.585, 5.73, 22.903], [2.924, 1.469, 18.909], [2.842, 10.544, 17.323], [6.662, 4.088, 19.344], [-0.413, 0.479, 22.904], [1.338, 1.628, 22.476], [8.526, 9.281, 17.164], [10.047, 9.346, 19.251], [1.193, 7.989, 18.86], [6.585, 4.292, 21.378], [1.167, 1.331, 17.176], [-0.412, 4.292, 21.378], [6.673, 1.627, 18.953], [4.738, 6.352, 17.531], [6.294, 8.156, 14.396], [8.242, 7.921, 18.791], [1.34, 5.406, 21.086], [9.844, 5.3, 14.124], [3.083, 8.17, 22.848], [8.336, 2.881, 20.894], [10.013, 5.292, 17.411], [5.335, 4.912, 12.074], [3.606, 8.766, 16.59], [3.06, 3.977, 19.149], [4.931, 9.732, 15.174], [3.079, 9.035, 19.135], [1.167, 4.731, 13.409], [2.449, 8.944, 11.891], [3.196, 4.898, 17.019], [8.187, 1.96, 15.07], [1.919, 7.584, 16.06], [0.085, 3.514, 11.108], [2.864, 6.233, 15.105], [0.074, 6.256, 15.729], [8.272, 4.11, 17.331], [1.44, 2.235, 15.256], [1.522, 5.363, 11.254], [9.984, 6.805, 18.786], [8.474, 1.402, 17.146], [7.69, 8.029, 15.847]]}, "run_times": ["melt and quench of 2 cells with the learned potential PET-MAD, 64 runs (163 atoms): 2,110 to 5,695 s each on 4 vCPUs (AMD EPYC, Intel Xeon).", "r²SCAN relaxation in VASP, 128 runs (163 atoms): 940 to 15,876 s each on 16 vCPUs (AMD EPYC, Intel Xeon).", "HSE06 single point in VASP, 4 runs (163 atoms): 1,570 to 2,206 s each on 16 vCPUs (AMD EPYC)."]}